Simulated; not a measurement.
{"formula": "IrTlPbH6", "space_group": "P3m1", "property": "electric field gradients and quadrupole couplings", "method": {"name": "r²SCAN", "program": "dft", "known_error": "These runs use's own PAW data, which differ from the ground state's."}, "notes": ["The gradients are for atoms at rest. Vzz is the tensor's principal value of largest size. A coupling is the size of eQVzz/h, for the isotope's tabulated quadrupole moment Q (Stone, IAEA, INDC(NDS)-0833, 2021). A site's number counts its element's sites in the structure's order.", "Spin–orbit coupling is left out, which can move the gradients at and beside Ir, Tl and Pb. In our tests it moved some heavy elements' by next to nothing, and Bi's in Bi₂Se₃ by over half.", "We haven't compared a gradient at Tl and Pb with measurement, so the known error doesn't cover it.", "Our tests had no ²H.", "The remaining notes are on the crystal's structure and ground state.", "The gap in r²SCAN is typically 20 to 30% too narrow, by our tests.", "With spin–orbit coupling a gap in r²SCAN is usually too narrow, so it needn't be nearer the real one than the gap without."], "values": {"sites": {"Ir": {"Vzz_1e21_V_per_m2": -10.3, "asymmetry": 0.0, "Vzz_axis": "along c", "isotope": "191Ir", "quadrupole_coupling_size_MHz": 203, "highest_NQR_line_MHz": 101}, "Tl": {"Vzz_1e21_V_per_m2": 3.81, "asymmetry": 0.0}, "Pb": {"Vzz_1e21_V_per_m2": 9.02, "asymmetry": 0.0}, "H1": {"Vzz_1e21_V_per_m2": 1.19, "asymmetry": 0.26, "isotope": "2H", "quadrupole_coupling_size_MHz": 0.082, "highest_NQR_line_MHz": 0.067}, "H2": {"Vzz_1e21_V_per_m2": 1.15, "asymmetry": 0.04, "isotope": "2H", "quadrupole_coupling_size_MHz": 0.08, "highest_NQR_line_MHz": 0.061}}}, "structure": {"cell": {"a": 5.007, "c": 5.516}, "sites": [["Ir", "1a", 0, 0, 0], ["Tl", "1b", "1/3", "2/3", 0.3449], ["Pb", "1c", "2/3", "1/3", 0.8129], ["H", "3d", 0.158, 0.842, 0.8305], ["H", "3d", 0.8466, 0.1534, 0.1848]], "relaxed_in": "r²SCAN", "starting_structure": "a calculated one from the Alexandria database"}, "ground_state": {"method": "r²SCAN", "program": "dft", "energy_above_hull_meV_per_atom": 0, "magnetic_order": "none"}, "notes_on_the_results": {"notes": ["By Löwdin's projections in the DFT code, Ir's d orbitals hold 7.97 electrons, and dxy + dx²−y² − (dxz + dyz)/2 − dz² is −0.09, with z along the axis of Vzz. These counts move charge from anions to cations, so they compare only between sites with like neighbours, and to about 0.03 electron. A positive imbalance makes Vzz more positive, but uneven p orbitals, which aren't counted, often outweigh it.", "The gradient at Ir is less sure than the known error says."]}, "run_times": {"this_property": ["r²SCAN single point with electric field gradients (9 atoms, 448 k-points): 14 s on 4 vCPUs (Intel Xeon).", "r²SCAN single point (9 atoms, 448 k-points): 14 s on 4 vCPUs (Intel Xeon).", "Together these used 1.9 vCPU-minutes."]}}